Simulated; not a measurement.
{"formula": "Yb5Rh4Ge10", "space_group": "P4/mbm", "property": "a calculation that gave no result", "of": {"calculation": "the analysis of the Fermi level"}, "method": {"name": "the analysis of the Fermi level, for the crystal as relaxed in r²SCAN", "program": "dft"}, "notes": ["The remaining notes are on the crystal's structure and ground state.", "r²SCAN binds trivalent Yb too weakly, by about 0.6 eV for each Yb atom beyond its usual error, and divalent YbCl₂ by 0.4, in our tests against measurement. It also puts Yb's filled 4f levels too high, which narrows the gap of a compound of divalent Yb or closes it."], "caution": "The crystal's structure or ground state is in some doubt; see the notes after the results.", "structure": {"cell": {"a": 12.938, "c": 4.302}, "sites": [["Yb", "2a", 0, 0, 0], ["Yb", "4h", 0.1137, 0.6137, 0.5], ["Yb", "4h", 0.3256, 0.8256, 0.5], ["Rh", "8i", 0.0207, 0.2452, 0], ["Ge", "4g", 0.4327, 0.9327, 0], ["Ge", "8i", 0.1625, 0.8, 0], ["Ge", "8j", 0.0035, 0.1578, 0.5]], "relaxed_in": "r²SCAN", "starting_structure": "a calculated one from the Materials Project"}, "ground_state": {"method": "r²SCAN", "program": "dft", "energy_above_hull_meV_per_atom": 6, "magnetic_order": "antiferromagnetic", "kind_of_order_is_decided_in_this_method": false}, "notes_on_the_results": {"notes": ["The DFT code has no result, since this run didn't finish.", "The remaining notes are on the crystal's structure and ground state.", "The magnetic order is undecided, since the lowest states are too close to rank with confidence. DFT often gives a metal weak moments that the real one lacks, so this one's may not be real.", "Spin–orbit coupling takes the ground state's density of states at the Fermi level from 1.13 to 1.70 per eV per atom. So large a change may come from a sharp peak, and is then unreliable.", "Spin–orbit coupling takes the ground state's largest spin moment from 0.34 to 0.20 μB."]}, "run_times": {"this_calculation": ["r²SCAN single point with density of states, with its SCF unconverged (38 atoms, 72 k-points, 375-point k-mesh for the density of states, spin-polarised): 47 min on 16 vCPUs (Intel Xeon).", "r²SCAN single point with density of states (38 atoms, 72 k-points, 375-point k-mesh for the density of states, spin-polarised): 93 min on 32 vCPUs (Intel Xeon).", "r²SCAN single point with density of states, unfinished (38 atoms, 325 k-points, 375-point k-mesh for the density of states, spin-polarised): 5.0 h on 16 vCPUs (Intel Xeon).", "Together these used 142 vCPU-hours."]}}